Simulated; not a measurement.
{"formula": "MgAg", "space_group": "Pm-3m", "property": "relaxed structure and ground state", "method": {"name": "rVV10", "program": "VASP 6.6.1", "in_general": "The crystal is relaxed with density functional theory in VASP, a plane-wave PAW code, using rVV10, a nonlocal van der Waals functional, with spin. DFT starts from a learned potential's guess (PET-MAD or PET-OMat) where that lies near the starting structure, and from the starting structure too where the guess goes far. A few collinear magnetic orders are tried wherever a moment survives, and the relaxation keeps the starting symmetry unless such an order lowers it. All this is at 0 K, for perfectly ordered crystals, without zero-point energy, spin–orbit coupling or a Hubbard U. VASP gives the energies, forces and stresses, and our own optimiser moves the atoms and the cell, with the stress corrected for the finite cutoff."}, "structure": {"cell": {"a": 3.338}, "sites": [["Mg", "1a", 0, 0, 0], ["Ag", "1b", 0.5, 0.5, 0.5]], "relaxed_in": "rVV10", "starting_structure": "a measured one from the Crystallography Open Database", "before_relaxation": {"space_group": "Pm-3m", "cell": {"a": 3.311}, "sites": [["Mg", "1a", 0, 0, 0], ["Ag", "1b", 0.5, 0.5, 0.5]]}}, "values": {"volume_Å3_per_atom": 18.6, "density_g_per_cm3": 5.9, "formation_energy_eV_per_atom": -0.245, "band_gap_eV": 0.0, "magnetic_order": "none"}, "measured": ["Measured at an unlisted temperature: a = 3.311 Å (Matsuo et al., Scripta Metallurgica, 1978; COD 1509456). The relaxed volume is 2.5% larger."], "notes_on_the_results": {"notes": ["Relaxed MgAg: space group Pm-3m, 2 atoms in the primitive cell, 18.60 Å³ per atom, 5.90 g/cm³", "Neighbours: Mg has 8 Ag at 2.89 Å and 6 Mg at 3.34 Å. Ag has 8 Mg at 2.89 Å and 6 Ag at 3.34 Å.", "Formation energy: −0.245 eV per atom, from hcp Mg (space group P6_3/mmc) and fcc Ag (space group Fm-3m).", "Magnetism: no moments. No lower state came from starting with parallel spins.", "Band gap (rVV10): none, so it is a metal. The density of states at the Fermi level, averaged over about 0.1 eV, is 0.29 per eV per atom."]}, "run_times": {"this_calculation": ["The learned potential PET-MAD, first guess at the structure, which DFT may not use (2 atoms): 14 s on 4 vCPUs (Intel Xeon).", "VASP, rVV10 single point, 3 runs (2 atoms, light settings): from 16 s (11×11×11 k-mesh, spin-polarised) to 21 s (128 k-points, spin-polarised) on 16 vCPUs, summing to 55 s.", "The learned potential PET-OMat, finite-difference Hessian to precondition DFT's relaxation, 2 runs (2 atoms): 7 to 8 s each on 4 vCPUs (Intel Xeon).", "VASP, rVV10 relaxation, 2 runs (2 atoms, 3 steps): 53 s (1,372 k-points) and 63 s (2,916 k-points) on 16 vCPUs (AMD EPYC).", "VASP, rVV10 single point with band energies (2 atoms, 1,372 k-points, bands at 118 k-points): 91 s on 16 vCPUs (AMD EPYC).", "Together these used 72 vCPU-minutes."]}}